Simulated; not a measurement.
{"formula": "In5SnSb3Te", "space_group": "P1", "property": "spontaneous polarisation and its reversal", "method": {"name": "r²SCAN+rVV10, with a search for a non-polar structure from which the Berry phase could be followed, at 0 K", "program": "The DFT code, with our own scripts for that search", "known_error": "The error of these figures isn't known, since our tests against measurement counted no such run."}, "notes": ["Of six far references that were found, DFT was given only the two that a learned potential, PET-OMat, chose after relaxing each itself. No value here is the potential's.", "The search can miss a real ferroelectric, as in our tests it did NaNO₂, which reverses by turning its groups.", "The values leave out spin–orbit coupling.", "The remaining notes are on the crystal's structure and ground state.", "Without spin–orbit coupling, a narrow gap in r²SCAN+rVV10 of a compound of Sb, Te, Hg or Tl can be too wide as well as too narrow."], "caution": "Some of these results are doubtful; see the notes after them.", "structure": {"cell": {"a": 6.549, "b": 8.034, "c": 8.017, "alpha": 80.25, "beta": 65.87, "gamma": 65.92}, "sites": [["In", "1a", 0, 0, 0], ["In", "1a", 0.1793, 0.4049, 0.201], ["In", "1a", 0.3926, 0.8074, 0.385], ["In", "1a", 0.602, 0.1951, 0.5753], ["In", "1a", 0.7985, 0.6151, 0.7836], ["Sn", "1a", 0.0499, 0.1037, 0.2897], ["Sb", "1a", 0.2497, 0.5044, 0.49], ["Sb", "1a", 0.4368, 0.9036, 0.6896], ["Sb", "1a", 0.8452, 0.704, 0.0877], ["Te", "1a", 0.642, 0.3071, 0.8876]], "relaxed_in": "r²SCAN+rVV10", "starting_structure": "a calculated one from the Materials Project"}, "values": {"spontaneous_polarisation_μC_per_cm2": null, "switching_barrier_upper_bound_meV_per_atom": null, "polar_well_depth_upper_bound_meV_per_atom": null, "ideal_switching_field_upper_bound_MV_per_cm": null}, "ground_state": {"method": "r²SCAN+rVV10", "program": "dft", "energy_above_hull_meV_per_atom": 10, "magnetic_order": "none"}, "notes_on_the_results": {"notes": ["This run failed a check, so its figures are only in these notes, as calculated, and aren't given as values. In r²SCAN+rVV10 the crystal's own gap is only 0.08 eV, under our limit of 0.15 eV, below which a Berry phase may not be converged. The non-polar structure that was found is so distant that, without a firm path to it, it says little of the polar well.", "No polarisation or barrier is given. The reference is a non-polar structure halfway to the reversed crystal, but it has no gap, or nearly none, in r²SCAN+rVV10 (whose gaps are usually too narrow). Each atom is taken straight to a nearby place of its kind in the reversed copy, so routes on which a group turns far, and most on which layers slide, aren't tried.", "Relaxed with its symmetry held, the reference has space group P-1, and came out 198 meV per atom above the crystal.", "With its own axes and origin, it has a = 6.7 Å, b = 7.074 Å, c = 7.479 Å, alpha = 97.86°, beta = 111.09° and gamma = 99.05°, with In at 1a (0, 0, 0), In at 2i (0.3291, 0.8407, 0.5861), In at 2i (0.4764, 0.6382, 0.1405), Sn at 1g (0, 0.5, 0.5), Sb at 1d (0.5, 0, 0), Sb at 2i (0.2656, 0.1938, 0.4463) and Te at 1c (0, 0.5, 0).", "Another reference, in space group P-1, lies 247 meV per atom above the crystal. It gives no polarisation, since it has no gap, or nearly none, in r²SCAN+rVV10 (whose gaps are usually too narrow).", "The search found only far references, which take a large shear, or a shift of over 1.2 Å for some atom or 0.56 Å as a root mean square. A real crystal may well not switch by so long a route."]}, "run_times": {"this_property": ["The learned potential PET-OMat, screening of polarisation-switching paths (10 atoms, 6 paths): 25 s on 4 vCPUs (Intel Xeon).", "r²SCAN+rVV10 relaxation, 5 runs (10 atoms): from 38 s (144 k-points, 8 steps) to 94 s (144 k-points, 19 steps) on 16 vCPUs (AMD EPYC), summing to 4.8 min.", "r²SCAN+rVV10 single point, 2 runs (10 atoms): 22 s (320 k-points) and 28 s (336 k-points) on 16 vCPUs (AMD EPYC).", "Together these used 92 vCPU-minutes."]}}